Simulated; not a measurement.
{"formula": "BaVSe3", "space_group": "Cmc2_1", "property": "relaxed structure and formation energy", "method": {"name": "r²SCAN+rVV10", "program": "dft"}, "notes": ["A learned potential took the relaxation's first steps, and DFT finished it. No distortion of lower symmetry was looked for, except any that an order of spins or orbitals brings, so the crystal may be unstable against one.", "The hull is built from a list of measured and predicted phases of these elements, in the same method. Most of those were relaxed by a learned potential and then loosely by DFT, which in a few left the potential's cell as it was.", "In our tests the cohesive energies of 22 transition metals missed by 0.4 eV per atom on average, and a compound carries its elements' errors in proportion.", "A label such as Se1 counts that element's sites, in the structure's order.", "The formation energy is relative to bcc Ba, bcc V and trigonal Se.", "The relaxed crystal is itself among the listed phases, one from the Materials Project.", "r²SCAN+rVV10 can give a metal moments that are too large, or that the real one lacks, and can choose the wrong order."], "caution": "Some of these results are doubtful; see the notes after them.", "values": {"formation_energy_eV_per_atom": -1.487, "energy_above_hull_meV_per_atom": 0, "cohesive_energy_eV_per_atom": 4.54, "band_gap_eV": 0.0, "states_at_fermi_level_per_eV_per_atom": 0.04, "unenhanced_sommerfeld_coefficient_mJ_per_K2_per_mol_of_atoms": 0.1, "density_g_per_cm3": 5.64, "volume_Å3_per_atom": 25.02, "magnetic_order": "ferromagnetic", "kind_of_order_is_decided_in_this_method": false, "net_moment_μB_per_formula_unit": 1.0, "dimensions_of_bonding": 3, "is_polar": true, "nearest_neighbours_Å": {"V–Se": 2.28, "Ba–Se": 3.43}, "neighbours": {"Ba": "12 Se at 3.43 to 3.64 Å [BaSe₁₂ anticuboctahedron]", "V": "6 Se (5 at 2.28 to 2.53 and 1 at 2.88 Å) and 2 V at 3.03 Å [VSe₆ octahedron, uneven bonds, angles 80 to 103°]", "Se1": "2 V at 2.28 and 2.88 Å (71° apart) and 4 Ba (1 at 3.45, 2 at 3.56 and 1 at 3.61 Å)", "Se2": "2 V at 2.49 and 2.53 Å (74° apart) and 4 Ba at 3.43 to 3.64 Å"}, "lowest_mixture_of_other_formulas": [{"formula": "V5Se8", "space_group": "C2/m", "share_of_atoms": 0.52, "formation_energy_eV_per_atom": -0.987, "structure_is_from": "the Materials Project"}, {"formula": "BaSe", "space_group": "Fm-3m", "share_of_atoms": 0.32, "formation_energy_eV_per_atom": -2.395, "structure_is_from": "the Materials Project"}, {"formula": "BaSe3", "space_group": "P-42_1m", "share_of_atoms": 0.16, "formation_energy_eV_per_atom": -1.266, "structure_is_from": "the Materials Project"}], "energy_above_that_mixture_meV_per_atom": -5}, "measured": ["Measured on BaVSe3 (P63/mmc): volume 24.87 Å³/atom (diffraction)."], "structure": {"cell": {"a": 7.103, "b": 11.938, "c": 5.901}, "sites": [["Ba", "4a", 0, 0.1615, 0], ["V", "4a", 0, 0.4716, 0.2727], ["Se", "4a", 0, 0.3232, 0.5163], ["Se", "8b", 0.2444, 0.4181, 0.9895]], "relaxed_in": "r²SCAN+rVV10", "before_relaxation": {"source": "a calculated one from the Alexandria database", "space_group": "C222_1", "cell": {"a": 7.036, "b": 12.267, "c": 5.908}, "sites": [["Ba", "4b", 0, 0.1706, 0.25], ["V", "4a", 0.5392, 0, 0], ["Se", "4b", 0, 0.6655, 0.25], ["Se", "8c", 0.2471, 0.0824, 0.7657]]}}, "notes_on_the_results": {"notes": ["The states at the Fermi level are averaged over about 0.1 eV. Its bands overlap so little that this average may be what gives it most of them, so they and the Sommerfeld coefficient are only rough.", "The crystal's relaxation began in space group C222_1 with 10 atoms in the primitive cell, and didn't keep that symmetry.", "Through its 12 Se, Ba shares faces with 8 Ba and 6 V, and corners with 6 Ba and 6 V. Through its 6 Se, V shares faces with 6 Ba and 2 V, and corners with 6 Ba.", "Another structure of this formula, a measured one (COD 1521756) in space group P6_3/mmc, lies 14 meV per atom above the crystal.", "Not all of this formula's structures in our list were calculated, and another may lie nearer to the crystal in energy than the one that is 14 meV per atom higher.", "The magnetic order is undecided, since the lowest states are too close to rank with confidence.", "It has no gap, as the valence and conduction bands overlap, by at least 0.07 eV.", "Its bands, in r²SCAN+rVV10, touch or overlap only slightly, and that functional can close a real gap."], "on_the_method": {"known_error": "On compounds with a large volume per atom in our tests, it missed measured formation enthalpies by 0.06 eV per atom and volumes by 1.7% on average. Its competing phases and elements may have used any of our builds. Put on one zero, their energies agreed within 0.13 meV per atom in nine of ten, but about one magnetic run in fifty ended in another state."}}, "run_times": {"relaxation_and_ground_state": ["The learned potential PET-OMat, first guess at the structure, which DFT may not use (10 atoms): 13 s on 4 vCPUs (AMD EPYC).", "r²SCAN+rVV10 single point, 2 runs (10 atoms): 45 s (200 k-points, light settings) and 60 s (48 k-points, spin-polarised) on 4 vCPUs (Intel Xeon).", "r²SCAN+rVV10 single point, 22 runs (spin-polarised): from 9 s (10 atoms, 200 k-points, light settings) to 4.0 min (40 atoms, 80 k-points, light settings) on 16 vCPUs, summing to 26 min.", "r²SCAN+rVV10 relaxation, 4 runs (spin-polarised): from 43 s (10 atoms, 160 k-points, 6 steps) to 6.9 min (40 atoms, 112 k-points, 5 steps) on 16 vCPUs (Intel Xeon), summing to 18 min.", "r²SCAN+rVV10 single point with band energies, 2 runs (10 atoms, 360 k-points, spin-polarised): 25 s (bands at 15 k-points) and 3.4 min (bands at 281 k-points) on 16 vCPUs.", "Together these used 13 vCPU-hours."]}}